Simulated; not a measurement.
{"formula": "NaVSe2", "space_group": "R-3m", "property": "relaxed structure and formation energy", "method": {"name": "r²SCAN", "program": "dft", "known_error": "On magnetic metals in our tests, it missed measured formation enthalpies by 0.08 eV per atom and volumes by 2% on average. Its competing phases and elements may have used any of our builds. Put on one zero, their energies agreed within 0.13 meV per atom in nine of ten, but about one magnetic run in fifty ended in another state."}, "notes": ["A learned potential took the relaxation's first steps, and DFT finished it. No distortion of lower symmetry was looked for, except any that an order of spins or orbitals brings, so the crystal may be unstable against one.", "The hull is built from a list of measured and predicted phases of these elements, in the same method. Most of those were relaxed by a learned potential and then loosely by DFT, which in a few left the potential's cell as it was.", "In our tests the cohesive energies of 22 transition metals missed by 0.4 eV per atom on average, and a compound carries its elements' errors in proportion.", "The states at the Fermi level are averaged over about 0.1 eV.", "The formation energy is relative to bcc Na, bcc V and trigonal Se.", "Without a U, r²SCAN can turn an insulating sulfide or selenide with moments into a metal, as r²SCAN did GaV₄S₈ in our tests, though most such metals had no gap in HSE06 either.", "r²SCAN can give a metal moments that are too large, or that the real one lacks, and can choose the wrong order."], "caution": "Some of these results are doubtful; see the notes after them.", "values": {"formation_energy_eV_per_atom": -1.151, "energy_above_hull_meV_per_atom": 0, "cohesive_energy_eV_per_atom": 3.85, "band_gap_eV": 0.0, "states_at_fermi_level_per_eV_per_atom": 0.15, "unenhanced_sommerfeld_coefficient_mJ_per_K2_per_mol_of_atoms": 0.35, "density_g_per_cm3": 4.6, "volume_Å3_per_atom": 20.95, "magnetic_order": "ferromagnetic", "kind_of_order_is_decided_in_this_method": false, "net_moment_μB_per_formula_unit": 2.0, "dimensions_of_bonding": 3, "is_polar": false, "nearest_neighbours_Å": {"V–Se": 2.6, "Na–Se": 2.95}, "neighbours": {"Na": "6 Se at 2.95 Å [NaSe₆ octahedron, angles 79 to 101°]", "V": "6 Se at 2.60 Å [VSe₆ octahedron]", "Se": "3 V at 2.60 Å and 3 Na at 2.95 Å"}, "shortest_distances_of_other_pairs_Å": {"Na–Na": 3.75, "V–V": 3.75}, "lowest_mixture_of_other_formulas": [{"formula": "Na3V5Se10", "space_group": "P1", "share_of_atoms": 0.409, "formation_energy_eV_per_atom": -1.064, "structure_is_from": "Alexandria"}, {"formula": "V3Se4", "space_group": "C2/m", "share_of_atoms": 0.318, "formation_energy_eV_per_atom": -1.047, "structure_is_from": "the Materials Project"}, {"formula": "Na2Se", "space_group": "Fm-3m", "share_of_atoms": 0.273, "formation_energy_eV_per_atom": -1.266, "structure_is_from": "the Materials Project"}], "energy_above_that_mixture_meV_per_atom": -37}, "measured": ["Measured: density 4.63 g/cm³ (type II, NaCrS2 type, 300 K, X-ray density, X-ray diffraction)."], "structure": {"cell": {"a": 3.754, "c": 20.597}, "sites": [["Na", "3a", 0, 0, 0], ["V", "3b", 0, 0, 0.5], ["Se", "6c", 0, 0, 0.2361]], "relaxed_in": "r²SCAN", "before_relaxation": {"source": "a calculated one from the Materials Project", "space_group": "R-3m", "cell": {"a": 3.763, "c": 20.312}, "sites": [["Na", "3a", 0, 0, 0], ["V", "3b", 0, 0, 0.5], ["Se", "6c", 0, 0, 0.2361]]}}, "notes_on_the_results": {"notes": ["Through its 6 Se, Na shares edges with 6 Na and 6 V, and corners with 6 V. Through its 6 Se, V shares edges with 6 Na and 6 V, and corners with 6 Na.", "Another structure of this formula, one built by analogy with a form of NaVS₂, in space group C2/m, is level with the crystal, and has nearly the same volume.", "The relaxed crystal is itself among the listed phases, one from the Materials Project, and the Materials Project or the COD lists a sample in its space group.", "The magnetic order is undecided, since an order that lay near or below parallel spins in rougher runs has no final run on this structure.", "A distortion to a lower symmetry strains the crystal by up to 1.4%, which is averaged out in the structure that is given. Before that averaging, V has 6 Se (4 at 2.59 and 2 at 2.62 Å).", "It has no gap, as the valence and conduction bands overlap, by at least 0.29 eV."]}, "run_times": {"relaxation_and_ground_state": ["r²SCAN single point, 11 runs: from 6 s (4 atoms, 256 k-points, light settings) to 23 s (8 atoms, 128 k-points, spin-polarised, light settings) on 4 vCPUs (AMD EPYC), summing to 2.5 min.", "r²SCAN single point, 6 runs (spin-polarised): from 7 s (8 atoms, 240 k-points) to 30 s (4 atoms, 2,592 k-points) on 16 vCPUs (AMD EPYC), summing to 1.8 min.", "r²SCAN relaxation (4 atoms, 256 k-points, spin-polarised, 6 steps): 15 s on 4 vCPUs (AMD EPYC).", "r²SCAN relaxation, 3 runs (spin-polarised): from 15 s (8 atoms, 135 k-points, 6 steps) to 41 s (16 atoms, 120 k-points, 9 steps) on 16 vCPUs (AMD EPYC), summing to 77 s.", "r²SCAN single point with band energies, 5 runs (4 atoms, 2,592 k-points, spin-polarised): from 32 s to 40 s (both of those: bands at 1,250 k-points) on 16 vCPUs (AMD EPYC), summing to 2.9 min.", "Together these used 1.8 vCPU-hours."]}}